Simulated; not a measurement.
{"formula": "HgIn6Te4", "space_group": "P-1", "property": "orbital make-up of the electronic states", "method": {"name": "r²SCAN+rVV10, with Löwdin's projections of the states", "program": "our DFT code", "known_error": "In our tests on 61 crystals, our DFT code and VASP agreed within 0.05 eV on a centre and 1 point on a share nine times in ten, but another choice of orbitals often changes a share by 10 to 60% of itself, and typically moves a centre by 0.1 eV, or by 0.3 for an early metal's d and 0.7 for a metal's p."}, "notes": ["Our DFT code projects the states on free atoms' orbitals, made orthogonal by Löwdin's method, and our own script averages over energy, so counts and shares are approximate.", "A shell's centre is the mean energy of the middle 80% of its filled states, over all its element's atoms, and its marks are the means around their 10% and 90% points. Its count includes its share of the bonds, so a formally empty shell has one too.", "Energies are from the Fermi level, and states are counted down to −17 eV. A shell may have gaps between its marks, so its centre is a mean and needn't be a level. Weight in a distant band can pull a mark far out, and the centre too.", "Densities of states are of both spins, and are converged to about 5%, except beside narrow peaks and in dips. Those at the Fermi level are averaged over about 0.1 eV, so beside a steep edge they take in its tail.", "The rest of the states lies in shells that aren't named, such as most elements' outer s, or in no orbital, as between the atoms. Most metals' empty p shells aren't projected on, so their neighbours' counts and shares take in part of that weight.", "These states are calculated without spin–orbit coupling, which would split Hg 5d, In 5p and Te 5p."], "values": {"filled_shells": {"Hg 5d": {"electrons_per_atom": 9.9, "centre_eV": -7.44, "lower_mark_eV": -7.8, "upper_mark_eV": -6.9}, "In 5s": {"electrons_per_atom": 1.5, "centre_eV": -4.52, "lower_mark_eV": -7.8, "upper_mark_eV": -0.8}, "In 5p": {"electrons_per_atom": 1.6, "centre_eV": null, "lower_mark_eV": null, "upper_mark_eV": -1.0}, "Te 5s": {"electrons_per_atom": 1.7, "centre_eV": -11.42, "lower_mark_eV": -12.2, "upper_mark_eV": -7.2}, "Te 5p": {"electrons_per_atom": 4.3, "centre_eV": -3.05, "lower_mark_eV": -6.0, "upper_mark_eV": -1.1}}, "states_at_the_fermi_level_per_eV_per_atom": 0.31, "mean_states_per_eV_per_atom_in_ranges_from_the_fermi_level": {"−1.5 to 0 eV": 0.38, "−0.3 to 0 eV": 0.31, "0 to 0.3 eV": 0.29, "0 to 1.5 eV": 0.33}, "shares_at_the_fermi_level_percent": {"In 5s": 34, "Te 5p": 32, "In 5p": 26, "Te 5s": 3, "the rest": 5}, "states_at_the_fermi_level_per_eV_per_atom_of_its_element": {"Hg 5d": 0.013, "In 5s": 0.19, "In 5p": 0.15, "Te 5s": 0.023, "Te 5p": 0.27}}, "structure": {"cell": {"a": 6.362, "b": 6.349, "c": 8.645, "alpha": 95.02, "beta": 103.96, "gamma": 95.98}, "sites": [["Hg", "1a", 0, 0, 0], ["In", "2i", 0.1989, 0.9772, 0.3382], ["In", "2i", 0.315, 0.5261, 0.6685], ["In", "2i", 0.3175, 0.6836, 0.014], ["Te", "2i", 0.1857, 0.4732, 0.308], ["Te", "2i", 0.319, 0.036, 0.7001]], "relaxed_in": "r²SCAN+rVV10", "starting_structure": "a calculated one from the Alexandria database"}, "ground_state": {"method": "r²SCAN+rVV10", "program": "our DFT code", "energy_above_hull_meV_per_atom": 98, "magnetic_order": "none"}, "notes_on_the_results": {"notes": ["Part of In 5p lies far down, among the s bands, which pull its lower mark down to −11.3 eV, and can pull its centre too, which comes out at −4.29 eV, so neither is given as a value.", "Within 1.5 eV of the Fermi level the density of states, per eV and atom and averaged over about 0.1 eV, is highest (0.49) at the lower end of that range. Within 1.5 eV of the Fermi level it is lowest (0.22) at +0.95 eV."]}, "run_times": {"this_property": ["Our DFT code, r²SCAN+rVV10 single point with density of states (11 atoms, 180 k-points, 968-point k-mesh for the density of states): 65 s on 16 vCPUs (AMD EPYC)."]}}